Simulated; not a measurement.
{"material": "Be₂Fe on ZnO(0001)", "family": "contacts to zinc oxide and gallium oxide", "design": {"semiconductor": "ZnO", "face": "(0001)", "contact": "Be2Fe"}, "name": "Be₂Fe on ZnO(0001)", "semiconductor": "ZnO", "semiconductor_face": "(0001)", "contact": "Be2Fe", "contact_structure": "relaxed from COD 7221338", "contact_space_group": "P6_3/mmc", "spin": "parallel moments", "terminating_element": null, "segregated_element": null, "method": "Periodic cells of alternating semiconductor and contact, each with two interfaces and its own orientation of the contact, which takes the strain. The learned potential PET-MAD chose each cell's endings and arrangement. Our DFT code then relaxed all but the semiconductor's middle in r²SCAN (PAW, 480 eV). A barrier joins r²SCAN's Fermi level to the bulk's HSE06 band edges through the electrostatic potential in that middle, with spin–orbit coupling in the valence edge. It is the named face's, and the interface energy is the mean of that face's and the opposite one's. The interface energy is against the bulk semiconductor and the strained contact, whose strain energy is the learned potential's, at the chemical potentials given, which are in the middle of any range that is left free, and against the pure element for any added atoms. That with no reservoir has each cell at the potentials that favour it least, of those that the two crystals allow. A relaxation has settled once its forces are under 0.12 eV/Å and the next step promises under 0.03 eV, or once they are under 0.35 eV/Å and two steps have gained under 0.03 eV.", "check_against_measurements": {"summary": "This method failed its comparison with measurements on such contacts. Against published electron barriers of 28 contacts on ZnO and β-Ga₂O₃, it was 0.57 eV off (root mean square), and 0.28 eV too low on average. The difference between two contacts was 0.75 eV off, which is worse than the 0.25 eV of predicting none, as it makes barriers vary with the metal far more than measured ones do. Compounds and interface energies are unchecked. That comparison came before the search was made to favour stoichiometric faces, and a rerun of most of its cases was still worse than predicting none. The calculated gaps of ZnO and β-Ga₂O₃ are only 2.50 and 4.19 eV, against a measured 3.35 (as quoted in Allen's thesis, University of Canterbury, 2008) and 4.88 (as quoted by Mock et al., Physical Review B 96, 245205, 2017), so hole barriers are probably too low. So these values are this method's, and aren't known to be a real contact's.", "properties": {}}, "notes": ["on this polar face the barrier is rough, as the potential's slope in the semiconductor's middle is followed in a straight line to the face", "every interface is clean and at 0 K; the search lets the outer 3 to 4 Å of each crystal mix, which for a reactive metal can take up most or all of the contact, as that may be only 11 Å thick", "the search is short and can miss the lowest arrangement, and the barriers have no image lowering or band bending", "the k-mesh is shifted to leave out the zone's centre, so states at a band's very edge aren't sampled; a negative barrier means that the Fermi level lies in the band, and its size is rough", "VASP supplied the band edges' small steps from the k-mesh to the true extrema, and the spin–orbit shift", "in choosing the cells, any more or less O than a stoichiometric face has was priced at whichever end of the semiconductor's range of chemical potentials favours it least", "the learned potential has no spin; in r²SCAN the moments were set parallel and no other order was tried, though the real crystal may be antiferromagnetic or nonmagnetic", "the search could add or remove outer atoms, so the element that meets the contact needn't be the one that usually ends this face"], "caution": "Some of these results are doubtful; see the notes after them.", "electron_barrier_eV": -0.91, "hole_barrier_eV": 3.41, "hse06_band_gap_eV": 2.5, "interface_energy_J_per_m2": -2.32, "interface_energy_with_no_reservoir_J_per_m2": 0.1, "values_are": "means over the cells", "cells_without_a_result": 0, "barrier_standard_error_eV": 0.27, "barrier_standard_error_is": "from the 0.27 eV by which such a contact's cells usually scatter", "chemical_potentials_against_the_elements_eV": {"Zn": -1.64, "O": -1.64, "Be": -0.17, "Fe": -0.35}, "cells": [{"contact_face": "(0001)", "contact_strains_percent": [2.2, 2.2], "area_angstrom2": 63.6, "formula": "Be87Fe40O74Zn63", "electron_barrier_eV": -0.91, "hole_barrier_eV": 3.41, "interface_energy_J_per_m2": -2.32, "rough_electron_barrier_at_the_opposite_face_eV": -0.24, "depth_of_the_deepest_atom_whose_bonding_differs_from_the_bulks_angstrom": 5.2, "k_mesh": [4, 4, 1], "largest_force_eV_per_angstrom": 0.374, "relaxation_settled": false, "thickest_mixed_layer_angstrom": 1.5, "contact_atoms": 127, "contact_atoms_over_3.6_angstrom_from_the_semiconductors": 83, "structure_from_the_learned_potential": {"lattice_angstrom": [[-1.619, 8.415, 0.0], [-6.478, -5.61, 0.0], [-0.283, 2.026, 43.05]], "species": ["Be", "Be", "Be", "Be", "Be", "Be", "Be", "Be", "Be", "Be", "Be", "Be", "Fe", "Fe", "Fe", "Fe", "Fe", "Be", "Fe", "Fe", "Be", "Be", "Be", "Fe", "O", "O", "Be", "Be", "Be", "Be", "Be", "Be", "Be", "O", "O", "O", "O", "O", "O", "O", "Zn", "Zn", "Zn", "Zn", "Zn", "Zn", "Zn", "O", "O", "O", "O", "O", "O", "O", "Zn", "Zn", "Zn", "Zn", "Zn", "Zn", "Zn", "O", "O", "O", "O", "O", "O", "O", "Zn", "Zn", "Zn", "Zn", "Zn", "Zn", "Zn", "O", "O", "O", "O", "O", "O", "O", "Zn", "Zn", "Zn", "Zn", "Zn", "Zn", "Zn", "O", "O", "O", "O", "O", "O", "O", "Zn", "Zn", "Zn", "Zn", "Zn", "Zn", "Zn", "O", "O", "O", "O", "O", "O", "O", "Zn", "Zn", "Zn", "Zn", "Zn", "Zn", "Zn", "O", "O", "O", "O", "O", "O", "O", "Zn", "Zn", "Zn", "Zn", "Zn", "Zn", "Zn", "Zn", "Zn", "Zn", "Zn", "O", "O", "O", "O", "O", "O", "Zn", "O", "Zn", "Zn", "Zn", "Zn", "Zn", "O", "O", "O", "Zn", "O", "O", "O", "Zn", "Zn", "O", "Zn", "Be", "Be", "Be", "Be", "O", "O", "O", "O", "O", "O", "O", "Be", "O", "Be", "Be", "Be", "Be", "O", "Be", "Be", "Be", "Fe", "Be", "Fe", "Fe", "Fe", "Be", "Be", "Be", "Fe", "Fe", "Fe", "Fe", "Be", "Be", "Be", "Be", "Be", "Be", "Be", "Be", "Be", "Be", "Be", "Be", "Fe", "Fe", "Fe", "Fe", "Be", "Be", "Be", "Be", "Fe", "Fe", "Fe", "Fe", "Be", "Be", "Be", "Be", "Be", "Be", "Be", "Be", "Be", "Be", "Be", "Be", "Fe", "Fe", "Fe", "Fe", "Be", "Be", "Be", "Be", "Fe", "Fe", "Fe", "Fe", "Be", "Be", "Be", "Be", "Be", "Be", "Be", "Be", "Be", "Be", "Be", "Be", "Fe", "Fe", "Fe", "Fe", "Be", "Be", "Be", "Be", "Fe", "Fe", "Fe", "Fe"], "cartesian_positions_angstrom": [[-6.564, 1.439, -15.856], [-5.315, 4.992, -15.828], [-7.044, 3.528, -15.822], [-2.857, 2.14, -15.802], [-2.482, 0.056, -15.792], [-4.414, 0.73, -15.78], [-3.297, 4.331, -15.772], [-5.769, -2.73, -15.773], [-2.061, 7.755, -15.763], [-3.704, 6.326, -15.746], [-6.114, -0.666, -15.734], [-1.233, 3.6, -15.706], [-5.077, 2.88, -14.801], [-4.102, -1.476, -14.415], [-0.878, 1.461, -14.349], [-1.545, 5.758, -14.343], [-7.255, 2.226, -14.007], [-5.013, -3.856, -13.988], [-2.999, 1.047, -13.974], [-4.351, 5.191, -13.935], [-2.507, 3.47, -13.903], [-1.695, -0.957, -13.88], [-5.447, 0.596, -13.855], [-6.424, -1.791, -13.818], [-3.473, 3.825, -12.679], [-4.485, 1.2, -12.673], [-0.243, 0.377, -12.426], [-1.059, 2.711, -12.322], [-4.928, -2.376, -12.325], [-6.846, -0.37, -12.299], [-2.897, 5.266, -12.311], [-3.68, -0.118, -12.291], [-4.546, 2.737, -12.245], [-0.05, 0.092, -10.92], [-1.548, 2.722, -10.832], [-6.571, -0.016, -10.814], [-4.805, -2.732, -10.819], [-3.125, 5.603, -10.8], [-3.284, -0.094, -10.78], [-4.876, 2.836, -10.721], [-6.536, 1.887, -10.241], [-1.605, -0.948, -10.187], [-4.808, 4.725, -10.155], [-3.207, 1.81, -10.135], [-6.373, -3.731, -10.068], [-4.944, -0.894, -10.036], [-1.624, 4.56, -10.027], [-6.496, 1.871, -8.264], [-1.611, -0.933, -8.227], [-3.227, 1.863, -8.197], [-4.853, 4.694, -8.202], [-6.454, -3.736, -8.154], [-4.878, -0.921, -8.126], [-1.617, 4.649, -8.12], [-4.873, 2.803, -7.562], [-3.218, -0.005, -7.506], [-1.615, 8.396, -7.515], [-3.246, 5.624, -7.503], [-6.495, 0.042, -7.484], [-4.834, -2.802, -7.472], [-1.619, 2.772, -7.468], [-4.855, -2.804, -5.532], [-6.48, 0.012, -5.541], [-3.236, 0.001, -5.558], [-4.862, 2.806, -5.596], [0.0, -0.001, -5.566], [-1.622, 2.8, -5.53], [-3.24, 5.615, -5.554], [-6.476, -3.746, -4.886], [-1.621, 4.678, -4.89], [-4.858, -0.929, -4.89], [-6.473, 1.883, -4.889], [-1.619, -0.933, -4.888], [-3.256, 1.87, -4.893], [-4.852, 4.664, -4.892], [-6.478, -3.74, -2.929], [-1.619, 4.675, -2.929], [-4.858, -0.935, -2.929], [-6.478, 1.87, -2.929], [-1.619, -0.935, -2.929], [-3.239, 1.87, -2.929], [-4.858, 4.675, -2.929], [-4.858, -2.805, -2.296], [-6.478, 0.0, -2.296], [-3.239, 0.0, -2.296], [-4.858, 2.805, -2.296], [0.0, 0.0, -2.296], [-1.619, 2.805, -2.296], [-3.239, 5.61, -2.296], [-4.858, -2.805, -0.316], [-6.478, 0.0, -0.316], [-3.239, 0.0, -0.316], [-4.858, 2.805, -0.316], [0.0, 0.0, -0.316], [-1.619, 2.805, -0.316], [-3.239, 5.61, -0.316], [-6.478, -3.74, 0.316], [-1.619, 4.675, 0.316], [-4.858, -0.935, 0.316], [-6.478, 1.87, 0.316], [-1.619, -0.935, 0.316], [-3.239, 1.87, 0.316], [-4.858, 4.675, 0.316], [-6.478, -3.74, 2.296], [-1.619, 4.675, 2.296], [-4.858, -0.935, 2.296], [-6.478, 1.87, 2.296], [-1.619, -0.935, 2.296], [-3.239, 1.87, 2.296], [-4.858, 4.675, 2.296], [-4.858, -2.805, 2.929], [-6.478, 0.0, 2.929], [-3.239, 0.0, 2.929], [-4.858, 2.805, 2.929], [0.0, 0.0, 2.929], [-1.619, 2.805, 2.929], [-3.239, 5.61, 2.929], [-4.825, -2.747, 4.874], [-6.502, 0.005, 4.945], [-3.264, 0.036, 4.941], [-4.855, 2.795, 4.994], [-0.008, -0.056, 4.885], [-1.596, 2.778, 4.909], [-3.248, 5.591, 5.008], [-6.44, -3.761, 5.62], [-1.598, 4.616, 5.534], [-4.877, -0.895, 5.533], [-6.49, 1.855, 5.553], [-1.658, -0.909, 5.473], [-3.193, 1.886, 5.584], [-4.901, 4.667, 5.441], [-3.23, 5.723, 7.857], [-5.246, -2.939, 7.6], [-0.026, 0.311, 7.603], [-4.918, 2.79, 8.072], [-1.679, 4.644, 7.576], [-3.265, 1.912, 7.621], [-4.933, -0.978, 7.571], [-4.938, 4.759, 7.9], [-6.553, 1.856, 7.656], [-1.662, -0.814, 7.557], [-3.348, 0.014, 8.181], [-6.557, -3.796, 8.827], [-6.541, -0.046, 8.2], [-1.686, 2.839, 8.378], [-5.073, 4.945, 9.92], [-6.604, 1.909, 10.512], [-1.886, -0.602, 10.842], [-3.502, 0.218, 10.208], [-6.673, 0.03, 10.226], [-1.797, 3.061, 10.424], [-6.647, -3.645, 10.756], [-5.002, 3.028, 10.44], [-3.518, 5.866, 10.667], [-4.906, -2.693, 10.859], [-3.31, 2.026, 10.886], [-5.048, -0.772, 10.947], [-8.209, 2.783, 11.116], [-1.826, 4.872, 11.031], [-5.007, 3.239, 12.22], [-3.903, 5.852, 12.324], [-4.85, -2.958, 12.496], [-7.59, 2.91, 12.674], [-6.127, 2.218, 12.661], [-4.991, 4.759, 12.784], [-3.595, 2.721, 12.788], [-6.031, -3.912, 12.906], [-2.702, -1.077, 12.833], [-5.25, -1.389, 12.963], [-2.517, 5.182, 12.956], [-3.512, 4.109, 13.644], [-1.894, 7.593, 13.685], [-1.745, -0.368, 13.842], [-3.994, -0.818, 13.722], [-5.687, 1.407, 13.88], [-1.706, 6.061, 13.95], [-1.846, 1.21, 13.975], [-3.318, 1.788, 14.0], [-6.97, -3.561, 14.055], [-6.166, -0.965, 14.14], [-4.56, 0.574, 15.478], [-1.947, 1.142, 15.603], [-1.895, 7.592, 15.648], [-1.097, 3.633, 15.624], [-5.136, 4.903, 15.706], [-5.936, 2.608, 15.757], [-2.82, 5.361, 15.78], [-5.115, -1.748, 15.803], [-6.843, 0.184, 16.014], [-3.547, 3.137, 16.166], [-2.795, -1.251, 16.246], [-5.904, -3.932, 16.31], [-3.211, 0.923, 17.367], [-1.108, 0.172, 17.417], [-1.542, 2.356, 17.409], [-5.156, 1.583, 17.465], [-7.243, 2.3, 17.485], [-2.327, 6.563, 17.528], [-6.445, -1.888, 17.498], [-5.545, 3.749, 17.514], [-4.769, -0.451, 17.501], [-4.004, 5.106, 17.538], [-1.94, 4.396, 17.533], [-4.327, -2.626, 17.544], [-3.554, 2.996, 18.675], [-6.802, 0.196, 18.687], [-2.762, -1.18, 18.664], [-6.004, -3.994, 18.66], [-5.996, 2.531, 19.099], [-2.753, 5.369, 19.126], [-5.196, -1.646, 19.115], [-1.955, 1.141, 19.058], [-5.19, 4.881, 19.551], [-1.954, 7.714, 19.547], [-4.358, 0.684, 19.516], [-1.14, 3.459, 19.526], [-2.786, 2.109, 20.721], [-6.03, -0.687, 20.734], [-3.602, 6.325, 20.738], [-6.835, 3.516, 20.727], [-4.736, 2.788, 20.728], [-1.493, 5.596, 20.736], [-3.928, -1.413, 20.735], [-0.696, 1.389, 20.724], [-3.179, 4.137, 20.733], [-6.415, 1.329, 20.726], [-2.369, -0.062, 20.722], [-5.607, -2.872, 20.735], [-5.189, 4.88, 21.965], [-1.953, 7.697, 21.951], [-4.369, 0.68, 21.948], [-1.146, 3.47, 21.95], [-5.999, 2.541, 22.368], [-2.753, 5.352, 22.372], [-5.191, -1.653, 22.369], [-1.952, 1.146, 22.372], [-3.566, 3.016, 22.782], [-6.809, 0.211, 22.797], [-2.754, -1.195, 22.781], [-5.995, -4.004, 22.778], [-4.352, -2.626, 23.999], [-1.111, 0.172, 24.018], [-5.152, 1.573, 23.999], [-1.923, 4.382, 24.013], [-5.577, 3.752, 24.0], [-2.341, 6.567, 24.01], [-4.765, -0.448, 24.002], [-1.534, 2.355, 24.02], [-4.013, 5.115, 24.007], [-7.256, 2.305, 24.009], [-3.208, 0.9, 24.02], [-6.457, -1.902, 23.994], [-3.572, 3.028, 25.212], [-6.812, 0.211, 25.218], [-2.766, -1.21, 25.219], [-5.994, -4.0, 25.203], [-5.97, 2.509, 25.637], [-2.736, 5.379, 25.656], [-5.225, -1.648, 25.625], [-1.947, 1.124, 25.654], [-5.204, 4.882, 26.053], [-1.93, 7.677, 26.065], [-4.4, 0.674, 26.065], [-1.13, 3.499, 26.038]]}, "structure_relaxed_in_r2scan": {"lattice_angstrom": [[-1.619, 8.415, 0.0], [-6.478, -5.61, 0.0], [-0.378, 2.13, 43.719]], "species": ["Be", "Be", "Be", "Be", "Be", "Be", "Be", "Be", "Be", "Be", "Be", "Be", "Fe", "Fe", "Fe", "Fe", "Fe", "Be", "Fe", "Fe", "Be", "Be", "Be", "Fe", "O", "O", "Be", "Be", "Be", "Be", "Be", "Be", "Be", "O", "O", "O", "O", "O", "O", "O", "Zn", "Zn", "Zn", "Zn", "Zn", "Zn", "Zn", "O", "O", "O", "O", "O", "O", "O", "Zn", "Zn", "Zn", "Zn", "Zn", "Zn", "Zn", "O", "O", "O", "O", "O", "O", "O", "Zn", "Zn", "Zn", "Zn", "Zn", "Zn", "Zn", "O", "O", "O", "O", "O", "O", "O", "Zn", "Zn", "Zn", "Zn", "Zn", "Zn", "Zn", "O", "O", "O", "O", "O", "O", "O", "Zn", "Zn", "Zn", "Zn", "Zn", "Zn", "Zn", "O", "O", "O", "O", "O", "O", "O", "Zn", "Zn", "Zn", "Zn", "Zn", "Zn", "Zn", "O", "O", "O", "O", "O", "O", "O", "Zn", "Zn", "Zn", "Zn", "Zn", "Zn", "Zn", "Zn", "Zn", "Zn", "Zn", "O", "O", "O", "O", "O", "O", "Zn", "O", "Zn", "Zn", "Zn", "Zn", "Zn", "O", "O", "O", "Zn", "O", "O", "O", "Zn", "Zn", "O", "Zn", "Be", "Be", "Be", "Be", "O", "O", "O", "O", "O", "O", "O", "Be", "O", "Be", "Be", "Be", "Be", "O", "Be", "Be", "Be", "Fe", "Be", "Fe", "Fe", "Fe", "Be", "Be", "Be", "Fe", "Fe", "Fe", "Fe", "Be", "Be", "Be", "Be", "Be", "Be", "Be", "Be", "Be", "Be", "Be", "Be", "Fe", "Fe", "Fe", "Fe", "Be", "Be", "Be", "Be", "Fe", "Fe", "Fe", "Fe", "Be", "Be", "Be", "Be", "Be", "Be", "Be", "Be", "Be", "Be", "Be", "Be", "Fe", "Fe", "Fe", "Fe", "Be", "Be", "Be", "Be", "Fe", "Fe", "Fe", "Fe", "Be", "Be", "Be", "Be", "Be", "Be", "Be", "Be", "Be", "Be", "Be", "Be", "Fe", "Fe", "Fe", "Fe", "Be", "Be", "Be", "Be", "Fe", "Fe", "Fe", "Fe"], "cartesian_positions_angstrom": [[-6.41, 1.426, -15.936], [-5.188, 4.96, -15.984], [-6.838, 3.51, -15.966], [-2.749, 2.112, -15.949], [-2.352, 0.024, -15.96], [-4.331, 0.718, -15.963], [-3.183, 4.258, -15.966], [-5.627, -2.76, -15.907], [-1.928, 7.72, -15.943], [-3.583, 6.312, -15.907], [-5.98, -0.704, -15.894], [-1.11, 3.558, -15.899], [-4.822, 2.856, -14.848], [-3.974, -1.388, -14.587], [-0.679, 1.423, -14.492], [-1.544, 5.652, -14.577], [-7.205, 2.292, -14.009], [-4.834, -3.779, -14.131], [-2.994, 0.938, -14.079], [-4.124, 5.129, -14.041], [-2.382, 3.385, -14.07], [-1.533, -0.944, -14.03], [-5.452, 0.496, -14.016], [-6.412, -1.799, -13.866], [-3.295, 3.708, -12.71], [-4.564, 1.301, -12.829], [-0.361, 0.41, -12.442], [-1.148, 2.864, -12.29], [-5.048, -2.466, -12.324], [-6.652, -0.445, -12.265], [-2.689, 5.149, -12.355], [-3.812, -0.071, -12.35], [-4.495, 2.779, -12.271], [-0.094, 0.1, -10.943], [-1.555, 2.752, -10.789], [-6.52, 0.009, -10.798], [-4.803, -2.764, -10.822], [-3.087, 5.574, -10.887], [-3.354, -0.051, -10.852], [-4.847, 2.851, -10.765], [-6.54, 1.928, -10.269], [-1.659, -0.96, -10.269], [-4.774, 4.738, -10.179], [-3.207, 1.819, -10.125], [-6.387, -3.737, -10.055], [-4.92, -0.926, -10.015], [-1.594, 4.611, -10.001], [-6.498, 1.882, -8.287], [-1.626, -0.938, -8.292], [-3.228, 1.865, -8.19], [-4.845, 4.7, -8.222], [-6.455, -3.74, -8.14], [-4.871, -0.929, -8.108], [-1.61, 4.666, -8.1], [-4.876, 2.812, -7.572], [-3.208, -0.006, -7.511], [-1.632, 8.384, -7.54], [-3.249, 5.638, -7.512], [-6.479, 0.06, -7.486], [-4.829, -2.814, -7.472], [-1.617, 2.782, -7.468], [-4.854, -2.805, -5.525], [-6.477, 0.019, -5.537], [-3.234, 0.004, -5.557], [-4.864, 2.81, -5.599], [-0.006, -0.004, -5.579], [-1.624, 2.804, -5.523], [-3.241, 5.62, -5.557], [-6.478, -3.749, -4.898], [-1.62, 4.684, -4.9], [-4.857, -0.928, -4.899], [-6.476, 1.891, -4.898], [-1.618, -0.929, -4.894], [-3.258, 1.874, -4.902], [-4.849, 4.667, -4.899], [-6.478, -3.74, -2.929], [-1.619, 4.675, -2.929], [-4.858, -0.935, -2.929], [-6.478, 1.87, -2.929], [-1.619, -0.935, -2.929], [-3.239, 1.87, -2.929], [-4.858, 4.675, -2.929], [-4.858, -2.805, -2.296], [-6.478, 0.0, -2.296], [-3.239, 0.0, -2.296], [-4.858, 2.805, -2.296], [0.0, 0.0, -2.296], [-1.619, 2.805, -2.296], [-3.239, 5.61, -2.296], [-4.858, -2.805, -0.316], [-6.478, 0.0, -0.316], [-3.239, 0.0, -0.316], [-4.858, 2.805, -0.316], [0.0, 0.0, -0.316], [-1.619, 2.805, -0.316], [-3.239, 5.61, -0.316], [-6.478, -3.74, 0.316], [-1.619, 4.675, 0.316], [-4.858, -0.935, 0.316], [-6.478, 1.87, 0.316], [-1.619, -0.935, 0.316], [-3.239, 1.87, 0.316], [-4.858, 4.675, 0.316], [-6.478, -3.74, 2.296], [-1.619, 4.675, 2.296], [-4.858, -0.935, 2.296], [-6.478, 1.87, 2.296], [-1.619, -0.935, 2.296], [-3.239, 1.87, 2.296], [-4.858, 4.675, 2.296], [-4.858, -2.805, 2.929], [-6.478, 0.0, 2.929], [-3.239, 0.0, 2.929], [-4.858, 2.805, 2.929], [0.0, 0.0, 2.929], [-1.619, 2.805, 2.929], [-3.239, 5.61, 2.929], [-4.809, -2.742, 4.877], [-6.499, -0.008, 4.934], [-3.27, 0.029, 4.935], [-4.85, 2.805, 4.972], [-0.019, -0.036, 4.896], [-1.592, 2.782, 4.91], [-3.247, 5.589, 5.004], [-6.437, -3.744, 5.598], [-1.598, 4.621, 5.558], [-4.876, -0.898, 5.571], [-6.486, 1.854, 5.523], [-1.666, -0.913, 5.49], [-3.196, 1.884, 5.581], [-4.9, 4.668, 5.497], [-3.254, 5.706, 7.892], [-5.243, -2.933, 7.63], [-0.022, 0.247, 7.654], [-4.918, 2.744, 8.102], [-1.693, 4.645, 7.598], [-3.254, 1.895, 7.59], [-4.933, -0.961, 7.612], [-4.949, 4.757, 7.863], [-6.56, 1.84, 7.561], [-1.677, -0.836, 7.571], [-3.34, 0.028, 8.246], [-6.588, -3.824, 8.8], [-6.556, -0.021, 8.223], [-1.722, 2.837, 8.416], [-5.1, 4.87, 9.973], [-6.523, 1.92, 10.681], [-1.91, -0.654, 10.954], [-3.473, 0.262, 10.268], [-6.671, 0.058, 10.241], [-1.82, 3.063, 10.434], [-6.678, -3.683, 10.756], [-4.988, 2.92, 10.12], [-3.582, 5.797, 10.758], [-4.936, -2.695, 10.86], [-3.395, 2.117, 10.983], [-5.034, -0.77, 10.916], [-8.2, 2.728, 11.17], [-1.835, 4.902, 11.006], [-4.946, 3.392, 12.892], [-3.931, 5.787, 12.471], [-4.933, -2.908, 12.498], [-7.608, 2.945, 12.716], [-6.064, 2.305, 12.792], [-5.141, 4.893, 13.006], [-3.482, 2.858, 12.907], [-6.121, -3.876, 12.875], [-2.72, -1.09, 12.859], [-5.298, -1.326, 12.927], [-2.435, 5.235, 12.951], [-2.463, 3.885, 13.761], [-1.908, 7.622, 13.743], [-1.796, -0.393, 13.886], [-4.046, -0.768, 13.706], [-5.694, 1.406, 14.027], [-1.695, 6.093, 14.028], [-1.872, 1.16, 13.936], [-3.325, 1.765, 14.03], [-7.099, -3.474, 13.992], [-6.254, -1.095, 14.146], [-4.432, 0.63, 15.597], [-1.944, 1.22, 15.653], [-1.835, 7.768, 15.676], [-1.116, 3.609, 15.632], [-5.15, 4.95, 15.475], [-5.928, 2.614, 15.897], [-2.746, 5.345, 15.889], [-5.162, -1.627, 15.907], [-6.8, 0.271, 16.197], [-3.555, 3.07, 16.266], [-2.753, -1.153, 16.333], [-5.964, -3.903, 16.396], [-3.172, 0.96, 17.564], [-1.098, 0.257, 17.593], [-1.523, 2.409, 17.584], [-5.138, 1.64, 17.622], [-7.204, 2.378, 17.65], [-2.315, 6.604, 17.622], [-6.42, -1.832, 17.645], [-5.545, 3.799, 17.62], [-4.752, -0.408, 17.637], [-3.975, 5.175, 17.619], [-1.908, 4.454, 17.641], [-4.335, -2.555, 17.639], [-3.545, 3.07, 18.902], [-6.786, 0.275, 18.904], [-2.73, -1.123, 18.902], [-5.977, -3.935, 18.911], [-5.959, 2.604, 19.31], [-2.732, 5.411, 19.308], [-5.169, -1.591, 19.316], [-1.936, 1.211, 19.279], [-5.159, 4.949, 19.723], [-1.92, 7.756, 19.734], [-4.351, 0.745, 19.721], [-1.117, 3.55, 19.726], [-2.751, 2.165, 21.004], [-5.995, -0.636, 21.014], [-3.566, 6.376, 21.007], [-6.807, 3.571, 21.012], [-4.722, 2.847, 21.007], [-1.484, 5.655, 21.008], [-3.918, -1.354, 21.007], [-0.685, 1.446, 21.002], [-3.147, 4.213, 21.008], [-6.388, 1.41, 21.014], [-2.338, 0.015, 21.006], [-5.586, -2.79, 21.01], [-5.162, 4.953, 22.273], [-1.925, 7.756, 22.287], [-4.353, 0.747, 22.291], [-1.114, 3.547, 22.291], [-5.97, 2.613, 22.702], [-2.729, 5.418, 22.697], [-5.165, -1.593, 22.698], [-1.924, 1.213, 22.699], [-3.542, 3.085, 23.112], [-6.781, 0.279, 23.111], [-2.731, -1.122, 23.119], [-5.972, -3.928, 23.121], [-4.328, -2.542, 24.388], [-1.09, 0.253, 24.398], [-5.139, 1.663, 24.394], [-1.901, 4.466, 24.394], [-5.556, 3.813, 24.391], [-2.311, 6.62, 24.39], [-4.751, -0.386, 24.386], [-1.511, 2.417, 24.399], [-3.974, 5.185, 24.391], [-7.216, 2.38, 24.396], [-3.173, 0.977, 24.397], [-6.413, -1.825, 24.389], [-3.542, 3.086, 25.665], [-6.782, 0.281, 25.691], [-2.731, -1.124, 25.659], [-5.975, -3.925, 25.665], [-5.969, 2.599, 26.094], [-2.71, 5.427, 26.095], [-5.187, -1.568, 26.084], [-1.928, 1.207, 26.101], [-5.17, 4.964, 26.461], [-1.915, 7.762, 26.519], [-4.36, 0.751, 26.503], [-1.116, 3.561, 26.512]]}}], "notes_on_the_results": {"notes": ["in cell 1 one or more of the contact's atoms have at least four O neighbours, as in their oxide, which the mixed layer's thickness can miss; the barrier is that of this reacted interface", "in cell 1 the two interfaces together hold much more O than the semiconductor's formula gives, as the search could add and remove atoms; a real contact with less O to draw on could have another barrier", "the relaxation of cell 1 stopped before it had settled, so those values aren't a fully relaxed interface's", "at electron barriers under 0.37 eV the Fermi level is inside r²SCAN's own conduction band, whose electrons may hold the barrier up", "a negative interface energy may mean that the two crystals gain by reacting, or may come from where a free chemical potential was put in its range. The barrier is that of the arrangements found, and another search could give a different one", "the search could add or remove atoms at the chemical potentials given, as if from a reservoir, and the interface energy includes what that gained; had the two crystals been their only source, with pure elements left over, the same cells would give 0.10 J/m², or less if those elements reacted in turn"]}, "run_times": ["structure search with the learned potential PET-MAD (264 atoms): 1,680 s on 16 vCPUs (AMD EPYC).", "r²SCAN relaxation in our DFT code (264 atoms): 4,727 s on 16 vCPUs (Intel Xeon).", "r²SCAN single point in our DFT code (264 atoms): 3,277 s on 60 vCPUs (AMD EPYC)."]}